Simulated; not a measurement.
{"material": "amorphous ZrO₂ on monolayer WS₂", "family": "amorphous insulators on monolayer channels", "design": {"channel": "WS2", "host": "Zr", "guest": null, "share": 0.2, "nitrogen": 0}, "what": "one periodic stack of amorphous ZrO₂ and monolayer WS₂, with two interfaces", "formula": "W12Zr37H8O78S24", "method": "A stack is periodic, with one perfect trigonal prismatic sheet of 12 formula units between the two faces of a film of the insulator. The film was melted and quenched alone by the learned potential PET-MAD, with every mass set to 25 u, and four hydrogens on each face, which extra anions balance (two H₂O in an oxide). Restraints kept it within 21 Å, the anions apart, and each hydrogen on an anion near its face. That potential, with D3's dispersion, laid the sheet on the film and set the stack's height. Then r²SCAN+rVV10 relaxed its atoms for up to about eight steps at Γ, and r²SCAN at one other k-point lined up the sheet and the film's middle by the potentials at their atoms. The insulator's edges are medians over 6 cells of the glass alone, which PET-MAD quenched and r²SCAN relaxed. They are from PBE0 with 1/ε∞ of exact exchange, in one snapshot of PET-MAD's zero-point and 300 K vibrations. The sheet is cut from the 2H crystal, as r²SCAN+rVV10 relaxes that. Its edges are the free sheet's in HSE06, each moved as spin–orbit coupling moves r²SCAN's. The code is our DFT code, but for the crystal, the spin–orbit shifts and the glass's ε∞, which are VASP's.", "check_against_measurements": {"summary": "This method failed its check, against 20 barriers for holes by photoemission on MoS₂ and WS₂ of one or more layers. A change of insulator was 1.31 eV off (root mean square), where 0.5 was allowed and predicting no change gives 1.28. The values were 1.0 eV off, and the worst, one each of TiO₂ and ZnO, 2.5 eV. Three changes of channel on silica were 0.95 eV off, against 0.57. Six conduction edges by internal photoemission were from 0.4 eV too low to 1.4 eV too high. These figures are from before hydrogen was tethered to the anions in the melt. The channel's gap, which the barrier for electrons subtracts, is unchecked, as are the density, the permittivity and the bonds.", "properties": {}}, "caveats": ["The barriers rest on the dipoles of the film's faces, which the potential and the assumed amount of hydrogen set, and the standard errors leave that out. The potential feels no long-range field, and nothing keeps a film unpolarised. So a stack's barriers are for the film's middle, between faces whose own can differ by 2 eV. An insulator that is grown on a sheet may meet it quite differently, and its screening of the sheet's gap isn't included.", "A stack has a gap if r²SCAN gives it over 0.3 eV at its one k-point. The others are averaged in, and the mean is unsound if they are the majority.", "By our own rule, a cell is partly crystallised if its cations' strongest Bragg peak is over half a perfect crystal's. Glassy ones have 0.15 to 0.4 of it, and some lie between.", "The hybrid's gaps of these glasses can miss those of real films by about 2 eV either way. Silica's is 9.9 eV against a measured 8.9 (Afanas'ev and Stesmans, 2000).", "The quick quench leaves defects in some films, such as molecules of water, or silicon with under four anions."], "against_photoemission": "In this design's mean, the barrier for holes is 0.22 eV below one group's measured value.", "this_stack": {"electron_barrier_ev": 1.332, "hole_barrier_ev": 2.025, "r2scan_gap_at_one_k_point_ev": 2.486}, "mean_of_all_stacks": {"electron_barrier_ev": 1.363, "hole_barrier_ev": 1.994, "percent_with_a_gap": 100.0}, "partly_crystallised": false, "strongest_bragg_peak_of_the_cations": 0.218, "closest_pair_across_without_hydrogen": {"atoms": "S–O", "angstrom": 3.02}, "hydrogens_on_no_anion": 0, "oxygens_with_two_or_more_hydrogens": 1, "quench_ps": 13.8, "structure_from_learned_potential": {"lattice_angstrom": [[10.97, 0.0, 0.0], [-5.485, 9.5, 0.0], [0.0, 0.0, 25.765]], "sites_fractional": [["W", 0.1584, 0.6493, 0.0566], ["S", 0.8238, 0.3152, 0.9962], ["S", 0.8258, 0.3173, 0.1175], ["W", 0.3247, 0.9821, 0.0574], ["S", 0.9919, 0.6493, 0.9958], ["S", 0.992, 0.6502, 0.117], ["W", 0.1583, 0.1494, 0.0565], ["S", 0.8248, 0.8166, 0.9959], ["S", 0.8254, 0.8162, 0.1171], ["W", 0.325, 0.4829, 0.0566], ["S", 0.9916, 0.1492, 0.996], ["S", 0.9922, 0.1497, 0.1173], ["W", 0.4915, 0.8158, 0.057], ["S", 0.1583, 0.4825, 0.9959], ["S", 0.1583, 0.4829, 0.1172], ["W", 0.4914, 0.3155, 0.0571], ["S", 0.1599, 0.9837, 0.9959], ["S", 0.1571, 0.9818, 0.1167], ["W", 0.6582, 0.6497, 0.0566], ["S", 0.3252, 0.3158, 0.9963], ["S", 0.3247, 0.3162, 0.1172], ["W", 0.8248, 0.9827, 0.0569], ["S", 0.4917, 0.6497, 0.996], ["S", 0.4917, 0.6491, 0.1173], ["W", 0.6585, 0.1492, 0.0577], ["S", 0.3254, 0.8168, 0.9964], ["S", 0.3245, 0.8156, 0.1176], ["W", 0.8254, 0.4828, 0.0566], ["S", 0.4918, 0.1477, 0.9977], ["S", 0.4908, 0.1497, 0.1182], ["W", 0.9914, 0.8159, 0.0561], ["S", 0.6577, 0.4818, 0.9964], ["S", 0.6585, 0.4831, 0.1172], ["W", 0.9914, 0.3161, 0.0566], ["S", 0.6579, 0.983, 0.9965], ["S", 0.6583, 0.9823, 0.1178], ["O", 0.6432, 0.1788, 0.6394], ["O", 0.6422, 0.8996, 0.7998], ["O", 0.6144, 0.6449, 0.7437], ["Zr", 0.0352, 0.4471, 0.6184], ["O", 0.2096, 0.3417, 0.7533], ["Zr", 0.2972, 0.9865, 0.4006], ["Zr", 0.1982, 0.7122, 0.5154], ["Zr", 0.2835, 0.0597, 0.5826], ["O", 0.8985, 0.4515, 0.5554], ["O", 0.1895, 0.8765, 0.552], ["O", 0.656, 0.4138, 0.5911], ["O", 0.3532, 0.1234, 0.7496], ["O", 0.955, 0.9766, 0.5088], ["O", 0.4911, 0.1285, 0.5459], ["O", 0.3159, 0.8361, 0.4572], ["O", 0.618, 0.3778, 0.7123], ["Zr", 0.157, 0.9704, 0.7712], ["O", 0.9084, 0.5068, 0.6519], ["O", 0.9922, 0.7719, 0.6365], ["O", 0.5821, 0.0536, 0.7266], ["O", 0.4787, 0.3914, 0.8039], ["Zr", 0.9104, 0.7881, 0.4751], ["O", 0.7713, 0.6955, 0.5399], ["Zr", 0.8439, 0.6046, 0.5925], ["O", 0.1759, 0.6463, 0.6589], ["O", 0.4755, 0.1015, 0.4476], ["O", 0.2174, 0.1152, 0.2235], ["O", 0.9707, 0.8172, 0.7326], ["O", 0.7115, 0.7439, 0.4468], ["O", 0.3415, 0.859, 0.3587], ["Zr", 0.597, 0.7263, 0.6708], ["Zr", 0.5003, 0.4547, 0.6087], ["O", 0.3927, 0.829, 0.5572], ["O", 0.3697, 0.6388, 0.8062], ["O", 0.4335, 0.3392, 0.2978], ["Zr", 0.0909, 0.3976, 0.4031], ["Zr", 0.8844, 0.4775, 0.4696], ["Zr", 0.5877, 0.7028, 0.5195], ["O", 0.954, 0.1419, 0.4219], ["Zr", 0.4739, 0.271, 0.4778], ["O", 0.8865, 0.2015, 0.836], ["O", 0.9867, 0.6744, 0.5114], ["O", 0.4725, 0.26, 0.9003], ["O", 0.6611, 0.2848, 0.8096], ["O", 0.878, 0.3456, 0.4111], ["Zr", 0.5152, 0.9708, 0.4993], ["O", 0.5456, 0.401, 0.414], ["O", 0.2789, 0.3716, 0.5957], ["O", 0.4785, 0.0105, 0.8227], ["O", 0.1631, 0.316, 0.3478], ["O", 0.0914, 0.518, 0.4709], ["O", 0.2154, 0.8149, 0.7562], ["O", 0.4511, 0.0316, 0.2498], ["O", 0.6832, 0.3621, 0.4938], ["O", 0.9054, 0.5388, 0.7571], ["Zr", 0.3687, 0.8114, 0.6356], ["Zr", 0.7661, 0.1245, 0.4133], ["O", 0.191, 0.5544, 0.5648], ["O", 0.7701, 0.662, 0.8197], ["O", 0.0642, 0.3189, 0.6647], ["O", 0.187, 0.9986, 0.3279], ["Zr", 0.1163, 0.1315, 0.463], ["Zr", 0.4093, 0.5041, 0.7655], ["O", 0.8509, 0.6121, 0.4238], ["O", 0.2985, 0.1831, 0.4165], ["O", 0.0929, 0.0912, 0.7178], ["Zr", 0.7775, 0.8203, 0.7833], ["O", 0.779, 0.8943, 0.7042], ["Zr", 0.6868, 0.1113, 0.7957], ["Zr", 0.869, 0.0831, 0.5449], ["Zr", 0.2187, 0.2786, 0.6687], ["O", 0.4113, 0.4763, 0.6832], ["Zr", 0.0292, 0.6708, 0.7052], ["Zr", 0.023, 0.1853, 0.7793], ["O", 0.2295, 0.0488, 0.8405], ["O", 0.5329, 0.8134, 0.3308], ["O", 0.4283, 0.7423, 0.7078], ["O", 0.4004, 0.2443, 0.6383], ["Zr", 0.6662, 0.5945, 0.3906], ["Zr", 0.4131, 0.7331, 0.3936], ["O", 0.4738, 0.4594, 0.5249], ["O", 0.1329, 0.0809, 0.6222], ["O", 0.4688, 0.5714, 0.3785], ["O", 0.1408, 0.2254, 0.8588], ["Zr", 0.7043, 0.2663, 0.5662], ["O", 0.217, 0.5819, 0.3768], ["Zr", 0.9654, 0.9305, 0.6627], ["O", 0.5059, 0.6523, 0.5959], ["O", 0.7023, 0.6312, 0.6417], ["Zr", 0.349, 0.1227, 0.2763], ["O", 0.0639, 0.2478, 0.5218], ["Zr", 0.5029, 0.182, 0.6908], ["O", 0.8527, 0.1595, 0.7392], ["Zr", 0.7521, 0.0822, 0.6658], ["O", 0.5878, 0.9033, 0.6401], ["O", 0.5879, 0.9335, 0.4308], ["O", 0.2787, 0.1735, 0.5175], ["O", 0.8571, 0.9987, 0.6169], ["O", 0.9713, 0.9924, 0.804], ["O", 0.3993, 0.6434, 0.4836], ["O", 0.093, 0.9315, 0.436], ["Zr", 0.4399, 0.1863, 0.8297], ["Zr", 0.413, 0.8212, 0.7767], ["Zr", 0.2627, 0.4385, 0.5233], ["O", 0.711, 0.5824, 0.3162], ["O", 0.3485, 0.9765, 0.6478], ["O", 0.4459, 0.1156, 0.3447], ["Zr", 0.7083, 0.4794, 0.7779], ["O", 0.7168, 0.1176, 0.3413], ["Zr", 0.3471, 0.3588, 0.3705], ["O", 0.8592, 0.224, 0.5989], ["O", 0.2358, 0.3632, 0.4458], ["O", 0.7399, 0.1526, 0.5023], ["Zr", 0.5221, 0.9858, 0.3152], ["O", 0.6635, 0.908, 0.53], ["H", 0.0905, 0.9727, 0.3226], ["H", 0.1449, 0.1117, 0.2019], ["H", 0.7921, 0.5828, 0.3022], ["H", 0.5326, 0.4125, 0.2953], ["H", 0.5368, 0.3415, 0.9199], ["H", 0.2212, 0.3111, 0.8709], ["H", 0.9101, 0.2024, 0.872], ["H", 0.169, 0.1509, 0.8601]]}, "structure_after_r2scan": {"lattice_angstrom": [[10.97, 0.0, 0.0], [-5.485, 9.5, 0.0], [0.0, 0.0, 25.765]], "sites_fractional": [["W", 0.1468, 0.6281, 0.0613], ["S", 0.813, 0.2938, 0.0007], ["S", 0.8137, 0.2951, 0.1226], ["W", 0.3133, 0.9611, 0.0616], ["S", 0.9802, 0.6277, 0.0003], ["S", 0.9801, 0.6283, 0.1221], ["W", 0.147, 0.1279, 0.0613], ["S", 0.8131, 0.7951, 0.0004], ["S", 0.8137, 0.7944, 0.1223], ["W", 0.3135, 0.4617, 0.0612], ["S", 0.9798, 0.1279, 0.0007], ["S", 0.9809, 0.1281, 0.1225], ["W", 0.48, 0.7948, 0.0617], ["S", 0.1464, 0.4612, 0.0004], ["S", 0.1471, 0.4617, 0.1223], ["W", 0.4797, 0.2942, 0.0612], ["S", 0.1473, 0.9615, 0.0002], ["S", 0.1457, 0.9602, 0.1219], ["W", 0.6467, 0.6285, 0.0614], ["S", 0.313, 0.2947, 0.0003], ["S", 0.3137, 0.2954, 0.1219], ["W", 0.8134, 0.9613, 0.0617], ["S", 0.4802, 0.6286, 0.0004], ["S", 0.48, 0.6278, 0.1224], ["W", 0.6466, 0.1279, 0.062], ["S", 0.3137, 0.7949, 0.0006], ["S", 0.3132, 0.7945, 0.1225], ["W", 0.8137, 0.4612, 0.0614], ["S", 0.4803, 0.1267, 0.001], ["S", 0.4793, 0.1283, 0.1226], ["W", 0.9799, 0.7945, 0.061], ["S", 0.6471, 0.4618, 0.0007], ["S", 0.6465, 0.4612, 0.1221], ["W", 0.9802, 0.2947, 0.0616], ["S", 0.6468, 0.9617, 0.0009], ["S", 0.6466, 0.9611, 0.1228], ["O", 0.6504, 0.193, 0.6397], ["O", 0.6408, 0.9063, 0.798], ["O", 0.609, 0.6536, 0.7413], ["Zr", 0.0387, 0.4592, 0.6188], ["O", 0.2087, 0.345, 0.7517], ["Zr", 0.3089, 0.9939, 0.3985], ["Zr", 0.2166, 0.7145, 0.512], ["Zr", 0.288, 0.0593, 0.5837], ["O", 0.9051, 0.4708, 0.5555], ["O", 0.2101, 0.8548, 0.5693], ["O", 0.6526, 0.4149, 0.5899], ["O", 0.3514, 0.1316, 0.7487], ["O", 0.9652, 0.9797, 0.5081], ["O", 0.4988, 0.1304, 0.5453], ["O", 0.3264, 0.8512, 0.4557], ["O", 0.6168, 0.3868, 0.7111], ["Zr", 0.1546, 0.9789, 0.7706], ["O", 0.9054, 0.5098, 0.6538], ["O", 0.9882, 0.7766, 0.6382], ["O", 0.5795, 0.0557, 0.7255], ["O", 0.4759, 0.3976, 0.8031], ["Zr", 0.9202, 0.794, 0.4717], ["O", 0.7837, 0.6946, 0.5366], ["Zr", 0.8361, 0.6068, 0.5971], ["O", 0.1708, 0.6535, 0.6598], ["O", 0.4906, 0.1133, 0.4447], ["O", 0.2213, 0.1222, 0.2248], ["O", 0.9648, 0.8235, 0.7333], ["O", 0.7176, 0.7478, 0.444], ["O", 0.3535, 0.8658, 0.3563], ["Zr", 0.5884, 0.7334, 0.6678], ["Zr", 0.498, 0.4566, 0.6073], ["O", 0.4155, 0.8338, 0.5511], ["O", 0.3662, 0.6475, 0.8015], ["O", 0.4404, 0.3446, 0.2968], ["Zr", 0.1004, 0.403, 0.4028], ["Zr", 0.8966, 0.4873, 0.4696], ["Zr", 0.5947, 0.705, 0.516], ["O", 0.9612, 0.1468, 0.4213], ["Zr", 0.4829, 0.2777, 0.4763], ["O", 0.8831, 0.2095, 0.8346], ["O", 0.0224, 0.696, 0.499], ["O", 0.4713, 0.2631, 0.9001], ["O", 0.6572, 0.2893, 0.8082], ["O", 0.8898, 0.3547, 0.4114], ["Zr", 0.5295, 0.9808, 0.4967], ["O", 0.5524, 0.407, 0.4123], ["O", 0.2802, 0.372, 0.5934], ["O", 0.4755, 0.0168, 0.8206], ["O", 0.1711, 0.3235, 0.3466], ["O", 0.1028, 0.509, 0.4754], ["O", 0.2115, 0.8229, 0.7554], ["O", 0.4596, 0.0354, 0.2472], ["O", 0.6933, 0.3692, 0.4923], ["O", 0.9032, 0.5456, 0.7584], ["Zr", 0.3563, 0.8157, 0.6275], ["Zr", 0.7753, 0.1332, 0.4108], ["O", 0.2047, 0.5664, 0.5683], ["O", 0.7634, 0.6672, 0.8183], ["O", 0.0689, 0.3276, 0.6624], ["O", 0.1995, 0.0043, 0.3264], ["Zr", 0.1248, 0.1346, 0.4614], ["Zr", 0.4068, 0.5101, 0.7635], ["O", 0.8519, 0.6118, 0.4224], ["O", 0.3078, 0.1878, 0.4149], ["O", 0.0893, 0.0967, 0.7162], ["Zr", 0.7748, 0.826, 0.7813], ["O", 0.773, 0.8991, 0.7015], ["Zr", 0.6843, 0.1158, 0.7947], ["Zr", 0.8768, 0.0893, 0.5428], ["Zr", 0.2188, 0.2812, 0.6669], ["O", 0.4082, 0.4791, 0.6811], ["Zr", 0.0264, 0.6772, 0.7064], ["Zr", 0.0197, 0.1936, 0.7777], ["O", 0.2265, 0.0557, 0.8395], ["O", 0.5424, 0.8162, 0.328], ["O", 0.4212, 0.7483, 0.7028], ["O", 0.399, 0.2446, 0.637], ["Zr", 0.6746, 0.6001, 0.3874], ["Zr", 0.4242, 0.7399, 0.3911], ["O", 0.4754, 0.4614, 0.5228], ["O", 0.1342, 0.0784, 0.6207], ["O", 0.4735, 0.5748, 0.3775], ["O", 0.1371, 0.2359, 0.8583], ["Zr", 0.7102, 0.2741, 0.5648], ["O", 0.2236, 0.5907, 0.3793], ["Zr", 0.9626, 0.9364, 0.6625], ["O", 0.5124, 0.6565, 0.5923], ["O", 0.6966, 0.6329, 0.6413], ["Zr", 0.3614, 0.1292, 0.2745], ["O", 0.0727, 0.2499, 0.5206], ["Zr", 0.505, 0.1878, 0.691], ["O", 0.8503, 0.1667, 0.7372], ["Zr", 0.7487, 0.0859, 0.6636], ["O", 0.5833, 0.9101, 0.6362], ["O", 0.5978, 0.9409, 0.4275], ["O", 0.2841, 0.1631, 0.5159], ["O", 0.8602, 0.0075, 0.6155], ["O", 0.9679, 0.0013, 0.8026], ["O", 0.4039, 0.6492, 0.4813], ["O", 0.0997, 0.9387, 0.4322], ["Zr", 0.4372, 0.1918, 0.8294], ["Zr", 0.4103, 0.83, 0.7721], ["Zr", 0.2635, 0.4432, 0.5218], ["O", 0.7133, 0.5929, 0.3127], ["O", 0.3618, 0.9897, 0.6493], ["O", 0.4591, 0.1221, 0.3419], ["Zr", 0.704, 0.4833, 0.7775], ["O", 0.7289, 0.1223, 0.3386], ["Zr", 0.3547, 0.3639, 0.3694], ["O", 0.8635, 0.2326, 0.5963], ["O", 0.2447, 0.365, 0.4449], ["O", 0.7491, 0.1598, 0.5011], ["Zr", 0.5337, 0.9902, 0.3123], ["O", 0.6784, 0.9114, 0.5256], ["H", 0.104, 0.9839, 0.3223], ["H", 0.1395, 0.1296, 0.2179], ["H", 0.7739, 0.6404, 0.2838], ["H", 0.537, 0.4219, 0.292], ["H", 0.527, 0.3476, 0.9199], ["H", 0.2173, 0.3215, 0.8706], ["H", 0.9069, 0.2108, 0.8706], ["H", 0.164, 0.1614, 0.8606]]}, "definitions": "The barrier for holes is the channel's valence edge less the insulator's, and that for electrons is the insulator's conduction edge less the channel's. By our own rule, the glass's valence edge passes over one filled level for every 20 anions, which in oxides usually puts it 0.2 to 0.7 eV under the highest, and with nitrogen can put it further. Its conduction edge passes over up to as many empty levels that are spread over fewer than ten atoms.", "run_times": ["r²SCAN and HSE06 on the channel in our DFT code, 2 runs (3 to 12 atoms): 22 to 28 s each on 16 vCPUs (AMD EPYC, Intel Xeon).", "melt, quench and vibrations of the glass with PET-MAD, 6 runs (99 atoms): 888 to 1,535 s each on 4 vCPUs (AMD EPYC, Intel Xeon).", "r²SCAN relaxation of the glass in our DFT code, 6 runs (99 atoms): 70 to 394 s each on 16 vCPUs (AMD EPYC, Intel Xeon).", "levels of the glass in our DFT code, once with HSE06 and twice with dielectric-dependent PBE0, 6 runs (99 atoms): 195 to 486 s each on 16 vCPUs (AMD EPYC, Intel Xeon).", "melt and quench of the film with PET-MAD, 16 runs (123 atoms): 1,994 to 2,267 s each on 4 vCPUs (AMD EPYC).", "relaxation of the sheet on the film with PET-MAD and D3, 16 runs (159 atoms): 308 to 803 s each on 4 vCPUs (AMD EPYC, Intel Xeon).", "r²SCAN+rVV10 relaxation of the stack in our DFT code, 16 runs (159 atoms): 62 to 184 s each on 16 vCPUs (AMD EPYC, Intel Xeon)."]}